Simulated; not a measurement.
{"formula": "C5H5ClNO4Re", "space_group": "P2_1/c", "property": "relaxed structure and formation energy", "method": {"name": "r²SCAN+rVV10", "program": "dft", "known_error": "On molecular and organic crystals with hydrogen in our tests, none with a Hubbard U, it put 14 formation energies 0.1 eV per atom below their measured enthalpies, and made volumes 5% too small, on average. Its competing phases and elements may have used any of our builds. Put on one zero, their energies agreed within 0.13 meV per atom in nine of ten, but about one magnetic run in fifty ended in another state."}, "notes": ["The values with spin–orbit coupling rest on a further run, with no atom moved. All the others leave it out.", "The hull is built from a list of measured and predicted phases of these elements, in the same method. Most of those were relaxed by a learned potential and then loosely by DFT, which in a few left the potential's cell as it was.", "In our tests the cohesive energies of 22 transition metals missed by 0.4 eV per atom on average, and a compound carries its elements' errors in proportion.", "The formation energy leaves out zero-point energy, which matters with so much hydrogen, and in our tests those of compounds rich in N–H bonds lay 0.06 to 0.19 eV per atom below their measured enthalpies.", "The cohesive energy is relative to free atoms, and not to free molecules.", "An organic compound can lie far above the hull and still keep, since its bonds change only over high barriers.", "The groups are judged by their atoms' distances, and leave out bonds to metals.", "A label such as H1 counts that element's sites, in the structure's order.", "The formation energy is relative to N₂ molecules, H₂ molecules, hcp Re, graphite, O₂ molecules and Cl₂ molecules.", "Our list of phases has no other structure of this formula, so none was compared.", "In a crystal of molecules, the gap in r²SCAN+rVV10 was typically 35 to 45% narrower than by G₀W₀ in our tests."], "values": {"formation_energy_eV_per_atom": -0.583, "energy_above_hull_meV_per_atom": 242, "cohesive_energy_eV_per_atom": 5.04, "band_gap_eV": 3.74, "gap_is_direct": false, "least_direct_gap_eV": 3.81, "density_g_per_cm3": 3.0, "volume_Å3_per_atom": 11.88, "magnetic_order": "none", "formation_energy_with_spin_orbit_eV_per_atom": -0.579, "band_gap_with_spin_orbit_eV": 3.73, "least_direct_gap_with_spin_orbit_eV": 3.81, "covalent_groups_of_non_metals_per_formula_unit": {"C5H5ClN": 1}, "dimensions_of_bonding": 0, "is_polar": false, "nearest_neighbours_Å": {"N–H": 1.05, "H–C": 1.08, "N–C": 1.34, "H–O": 1.66, "C–Cl": 1.7, "Re–O": 1.72}, "neighbours": {"N": "1 H at 1.05 Å and 2 C at 1.34 and 1.35 Å (C–N–C 122°)", "H1, H2, H3 and H4": "1 C at 1.08 Å", "H5": "1 N at 1.05 Å, facing 1 O at 1.66 Å (N–H···O 172°)", "Re": "4 O (2 at 1.72, 1 at 1.73 and 1 at 1.75 Å) [ReO₄ tetrahedron]", "C1, C3 and C5": "1 H at 1.08 Å and 2 C at 1.37 to 1.40 Å (C–C–C 118 to 120°)", "C2": "1 N at 1.34 Å, 1 C at 1.38 Å (N–C–C 120°) and 1 Cl at 1.70 Å", "C4": "1 H at 1.08 Å, 1 N at 1.35 Å and 1 C at 1.37 Å (N–C–C 120°)", "O1, O2 and O4": "1 Re at 1.72 to 1.73 Å", "O3": "1 H at 1.66 Å (bonded to another atom) and 1 Re at 1.75 Å", "Cl": "1 C at 1.70 Å"}, "lowest_mixture_of_other_formulas": [{"formula": "NH4Cl", "space_group": "P-43m", "share_of_atoms": 0.353, "formation_energy_eV_per_atom": -0.706, "structure_is_from": "the Materials Project"}, {"formula": "C", "share_of_atoms": 0.25}, {"formula": "ReO2", "space_group": "Pbcn", "share_of_atoms": 0.176, "formation_energy_eV_per_atom": -1.69, "structure_is_from": "the Materials Project"}, {"formula": "CO2", "space_group": "Pa-3", "share_of_atoms": 0.132, "formation_energy_eV_per_atom": -1.384, "structure_is_from": "the Materials Project"}, {"formula": "H2O", "space_group": "R-3", "share_of_atoms": 0.088, "formation_energy_eV_per_atom": -1.067, "structure_is_from": "the Materials Project"}], "energy_above_that_mixture_meV_per_atom": 242}, "measured": ["Measured at 170 K: a = 5.245 Å, b = 12.712 Å, c = 12.802 Å and β = 95.60° (Morris et al., Catalysis Science & Technology, 2017; COD 1547798). The relaxed volume is 4.9% smaller. In the measured cell, the relaxed fractional coordinates put every atom but H within 0.16 Å of its measured place, and every H within 0.24 Å. A measured place of H is often rough, above all where it was found with X-rays, which hardly see H and put it too near the atom that it is bonded to.", "Measured: volume 12.49 Å³/atom (170 K, diffraction)."], "structure": {"cell": {"a": 5.085, "b": 12.669, "c": 12.603, "beta": 95.73}, "sites": [["N", "4e", 0.2088, 0.0479, 0.2317], ["H", "4e", 0.0614, 0.1375, 0.9326], ["H", "4e", 0.2735, 0.0338, 0.6268], ["H", "4e", 0.3066, 0.5032, 0.5854], ["H", "4e", 0.351, 0.1524, 0.7844], ["H", "4e", 0.3595, 0.1043, 0.2342], ["Re", "4e", 0.2986, 0.7379, 0.3967], ["C", "4e", 0.0301, 0.0876, 0.8628], ["C", "4e", 0.0548, 0.0425, 0.3116], ["C", "4e", 0.1507, 0.0294, 0.6919], ["C", "4e", 0.1711, 0.5147, 0.6453], ["C", "4e", 0.1922, 0.0949, 0.78], ["O", "4e", 0.0406, 0.2286, 0.1033], ["O", "4e", 0.3876, 0.6311, 0.9062], ["O", "4e", 0.3888, 0.6849, 0.2777], ["O", "4e", 0.4458, 0.6673, 0.5036], ["Cl", "4e", 0.1256, 0.1269, 0.4148]], "relaxed_in": "r²SCAN+rVV10", "before_relaxation": {"source": "a measured one from the Crystallography Open Database", "space_group": "P2_1/c", "cell": {"a": 5.245, "b": 12.712, "c": 12.802, "beta": 95.6}, "sites": [["N", "4e", 0.2055, 0.0445, 0.2328], ["H", "4e", 0.053, 0.1346, 0.9199], ["H", "4e", 0.249, 0.037, 0.6368], ["H", "4e", 0.2782, 0.5122, 0.5923], ["H", "4e", 0.3173, 0.1474, 0.7825], ["H", "4e", 0.3315, 0.0905, 0.237], ["Re", "4e", 0.3141, 0.7338, 0.3974], ["C", "4e", 0.0252, 0.0902, 0.8602], ["C", "4e", 0.0553, 0.0387, 0.3112], ["C", "4e", 0.1422, 0.0326, 0.6925], ["C", "4e", 0.1691, 0.5182, 0.6471], ["C", "4e", 0.1821, 0.0974, 0.7787], ["O", "4e", 0.0135, 0.2239, 0.1023], ["O", "4e", 0.4, 0.636, 0.9059], ["O", "4e", 0.4034, 0.6809, 0.2809], ["O", "4e", 0.4591, 0.6643, 0.5015], ["Cl", "4e", 0.1252, 0.1231, 0.4128]]}}, "notes_on_the_results": {"notes": ["DFT reaches this structure both by itself and after a learned potential has taken the relaxation's first steps. No distortion of lower symmetry was looked for, except any that an order of spins or orbitals brings, so the crystal may be unstable against one.", "The strongest bonds, judged by their lengths, form separate C₅H₅NCl and ReO₄ groups, and the shortest contact between those is H–O at 1.66 Å. Between atoms other than H it is N–O at 2.69 Å.", "The relaxed crystal is itself among the listed phases, and the Materials Project or the COD lists a sample in its space group.", "No moments survive from a start with parallel spins.", "The band gap is indirect, from the zone-boundary point k = (0.5, 0, 0) to the zone-boundary point k = (0, 0, 0.5). The least direct gap lies at a point near k = (0, 0, 0.44). Here k is in the reciprocal axes of the conventional cell."]}, "run_times": {"relaxation_and_ground_state": ["The learned potential PET-MAD, first guess at the structure, which DFT may not use (68 atoms): 37 s on 4 vCPUs (AMD EPYC).", "r²SCAN+rVV10 single point, 3 runs (68 atoms): from 6 s (8 k-points) to 31 s (12 k-points, spin-polarised) on 16 vCPUs, summing to 47 s.", "r²SCAN+rVV10 relaxation, 4 runs (68 atoms): from 30 s (8 k-points, 7 steps) to 80 s (12 k-points, 13 steps) on 16 vCPUs (Intel Xeon), summing to 3.3 min.", "r²SCAN+rVV10 single point with band energies, 3 runs (68 atoms, 12 k-points): from 26 s (bands at 21 k-points) to 53 s (bands at 64 k-points) on 16 vCPUs (Intel Xeon), summing to 1.9 min.", "r²SCAN+rVV10+SOC single point with band energies (68 atoms, 8 k-points, bands at 11 k-points): 42 s on 16 vCPUs (Intel Xeon).", "Together these used 1.8 vCPU-hours."]}}